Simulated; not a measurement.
{"formula": "Ba2SnSbP", "space_group": "P2_1/m", "property": "Seebeck coefficient against doping and temperature", "of": {"carriers": "holes"}, "method": {"name": "Boltzmann equation at a constant relaxation time, on HSE06's bands with spin–orbit coupling, as our own script fitted them to its levels and r²SCAN's", "program": "The DFT code and BoltzTraP2 26.3.1", "known_error": "In our tests on five undoped semimetals at 300 K, it had the wrong sign in two, and missed the measured coefficients by 8 to 79 μV/K, while it gave another, Fe₂VAl, a false gap of about 1 eV. In later tests with the DFT code on ScAs and WSi₂, whose bands overlap by over 1 eV, it had the right signs, and missed their small coefficients by up to 7 μV/K. In our tests on 16 doped crystals with gaps under 1 eV in r²SCAN, it missed 66 measured coefficients by 20 μV/K in the median, and nine in ten by under 70. Our checks add no k-points between the lines that a note describes, so a value can occasionally be off by several times what they show, above all where many bands cross near an edge, as in a supercell."}, "notes": ["The undoped values hang on the gap, and the coefficient above all on the assumption that electrons and holes have the same relaxation time.", "Each mass is that of one parabolic band with as many holes and the same conductivity or Seebeck coefficient. Those are of the holes alone, and count the undoped crystal's own among them.", "The values without an axis are for grains of all orientations side by side. In so low a symmetry the axes are the conductivity's principal ones, which are found anew at each doping and temperature.", "While one sign of carrier conducts, the coefficient depends on how the relaxation time changes with energy, and not on its length. The second set of values has scattering in proportion to the density of states, which in doped crystals missed measurements by more, nearly always falling short, and sometimes had the wrong sign.", "The highest power factor is sought among the dopings of 10¹⁷ to 10²¹ per cm³ that give the coefficient the carriers' own sign, and leave the Fermi level within 0.5 eV of the gap.", "Doping only moves the Fermi level in the static crystal's bands, which is crude at 10²¹ per cm³. Phonon drag and polarons are left out, and whether the crystal can be so doped or so heated isn't calculated."], "caution": "Some of these results are doubtful; see the notes after them.", "structure": {"cell": {"a": 7.829, "b": 4.581, "c": 10.985, "beta": 108.64}, "sites": [["Ba", "2e", 0.2207, 0.25, 0.388], ["Ba", "2e", 0.2229, 0.25, 0.9827], ["Sn", "2e", 0.4982, 0.25, 0.7966], ["Sb", "2e", 0.6952, 0.25, 0.3485], ["P", "2e", 0.8293, 0.25, 0.8177]], "relaxed_in": "r²SCAN+rVV10", "starting_structure": "a calculated one from the Alexandria database"}, "values": {"net_doping_per_cm3": [1e+18, 1e+19, 1e+20, 1e+21], "seebeck_coefficient_microvolt_per_K": {"300 K": [420, 322, 136, 15], "600 K": [-116, 150, 193, 33], "900 K": [-114, -51, 191, 53]}, "seebeck_coefficient_with_scattering_by_density_of_states_microvolt_per_K": {"300 K": [-22, 290, 122, 1], "600 K": [-236, -171, 166, 8], "900 K": [-174, -174, 64, 19]}, "seebeck_coefficient_by_axis_microvolt_per_K": {"best conducting": {"300 K": [496, 328, 138, 22], "600 K": [-185, 68, 191, 44], "900 K": [-168, -119, 184, 65]}, "second": {"300 K": [363, 320, 142, 5], "600 K": [70, 298, 202, 13], "900 K": [44, 135, 208, 28]}, "third": {"300 K": [321, 303, 102, 33], "600 K": [-142, -16, 144, 74], "900 K": [-129, -130, 110, 109]}}, "conductivity_over_relaxation_time_1e18_per_ohm_m_s": {"300 K": [0.038, 0.34, 3.3, 27], "600 K": [0.52, 0.52, 3.2, 26], "900 K": [1.8, 1.6, 3.3, 25]}, "conductivity_over_relaxation_time_by_axis_1e18_per_ohm_m_s": {"best conducting": {"300 K": [0.053, 0.51, 5.1, 44], "600 K": [0.98, 0.78, 4.8, 43], "900 K": [3.5, 3.0, 4.6, 42]}, "second": {"300 K": [0.05, 0.42, 4.0, 33], "600 K": [0.39, 0.61, 4.2, 31], "900 K": [1.3, 1.3, 4.6, 29]}, "third": {"300 K": [0.012, 0.096, 0.83, 3.1], "600 K": [0.21, 0.16, 0.63, 3.3], "900 K": [0.65, 0.56, 0.61, 3.7]}}, "undoped_seebeck_coefficient_microvolt_per_K": {"300 K": -238, "600 K": -144, "900 K": -120}, "undoped_seebeck_coefficient_with_scattering_by_density_of_states_microvolt_per_K": {"300 K": -410, "600 K": -233, "900 K": -174}, "undoped_seebeck_coefficient_by_axis_microvolt_per_K": {"best conducting": {"300 K": -323, "600 K": -203, "900 K": -172}, "second": {"300 K": -64, "600 K": 11, "900 K": 32}, "third": {"300 K": -153, "600 K": -132, "900 K": -127}}, "undoped_conductivity_over_relaxation_time_1e18_per_ohm_m_s": {"300 K": 0.026, "600 K": 0.56, "900 K": 1.9}, "undoped_conductivity_over_relaxation_time_by_axis_1e18_per_ohm_m_s": {"best conducting": {"300 K": 0.048, "600 K": 1.1, "900 K": 3.6}, "second": {"300 K": 0.018, "600 K": 0.39, "900 K": 1.3}, "third": {"300 K": 0.012, "600 K": 0.23, "900 K": 0.67}}, "undoped_carriers_of_each_sign_per_cm3": {"300 K": 1.6e+17, "600 K": 3.8e+18, "900 K": 1.4e+19}, "fermi_level_below_the_valence_band_top_eV": {"300 K": [-0.1, -0.04, 0.05, 0.37], "600 K": [-0.16, -0.11, 0.02, 0.36], "900 K": [-0.19, -0.17, -0.02, 0.35]}, "conductivity_mass_in_electron_masses": {"300 K": [0.82, 0.83, 0.85, 1.1], "600 K": [0.87, 0.87, 0.89, 1.1], "900 K": [0.91, 0.91, 0.92, 1.1]}, "seebeck_mass_in_electron_masses": {"300 K": [1.2, 1.2, 1.1, 0.5], "600 K": [1.1, 1.1, 1.0, 0.55], "900 K": [0.93, 0.92, 0.89, 0.59]}, "highest_power_factor_over_relaxation_time_1e10_W_per_m_K2_s": {"300 K": 6.2, "600 K": 12, "900 K": 16}, "doping_at_that_power_factor_per_cm3": {"300 K": 8e+19, "600 K": 1e+20, "900 K": 2e+20}, "seebeck_coefficient_at_that_power_factor_microvolt_per_K": {"300 K": 157, "600 K": 163, "900 K": 150}, "gap_of_these_bands_eV": 0.23}, "ground_state": {"method": "r²SCAN+rVV10", "program": "dft", "energy_above_hull_meV_per_atom": 45, "magnetic_order": "none"}, "notes_on_the_results": {"notes": ["The bands are r²SCAN's, corrected by a fit to HSE06's own levels at 36 k-points. Near the edges the fit misses a point that is left out of it by about 6 meV, on average.", "The bands have a gap of 0.23 eV, against a gap of 0.09 eV in r²SCAN with spin–orbit coupling. HSE06 was made self-consistent on a thin k-mesh, which can widen a narrow gap by about 0.05 eV.", "Within 0.3 eV of their top, the valence bands have maxima at a point near k = (0, 0.06, 0) (2 valleys). Here k is in the reciprocal axes of the conventional cell. Valleys with a barrier of under 15 meV between them count as one. Where two bands cross, the interpolation can make the crossing look like a valley.", "The sums count the calculated bands' states within 1.2 eV of the band edges, with BoltzTraP2's limit on the Fermi function's argument (fd._FD_XMAX) set to 60. For the second set, our script finds the mean squared velocity at each energy in bins of 0.005 meV, on up to eight randomly shifted k-meshes.", "BoltzTraP2 interpolated the bands from 689 k-points that symmetry leaves distinct, and misses further points near the edges by about 1 meV. The crystal's lattice planes lie up to 10.4 Å apart, so each k-point near a band edge was put on a line of 12 across the zone, at right angles to those planes. As a check, the sums were repeated with lines of half as many, and with a Fourier series that is smoother from one line to the next, and on a coarser mesh of the interpolated bands, each time with other random shifts. That changes the given tables of Seebeck coefficients and conductivities by 1% or less, with a coefficient's size taken as at least 86 μV/K and at most 500.", "The undoped crystal's own electrons and holes change the coefficient by 10 μV/K or more up to 10¹⁸ per cm³ at 300 K, up to 10¹⁹ at 600 K and up to 10²⁰ at 900 K, and the second set's often at heavier doping and lower temperature too. Those values, of which some even have their sign reversed, hang on the gap, and on giving electrons and holes the same relaxation time.", "The remaining notes are on the crystal's structure and ground state.", "In r²SCAN+rVV10, a gap as narrow as this crystal's is often half the real one, or less."]}, "run_times": {"this_property": ["r²SCAN single point, 2 runs (10 atoms): 9 s (30 k-points) and 17 s (96 k-points) on 4 vCPUs (AMD EPYC).", "r²SCAN single point with band energies (10 atoms, 60 k-points, bands at 113 k-points): 13 s on 16 vCPUs (AMD EPYC).", "r²SCAN single point with band energies, 2 runs (10 atoms, 60 k-points): 20 s (bands at 26 k-points) and 21 s (bands at 31 k-points) on 4 vCPUs (AMD EPYC).", "r²SCAN+SOC single point with band energies, 8 runs (10 atoms, 48 k-points): from 10 s (bands at 6 k-points) to 59 s (bands at 104 k-points) on 16 vCPUs, summing to 3.7 min.", "Gaussian-process model of a hybrid's correction to the bands, 3 runs: 1 to 2 s each on 4 vCPUs (AMD EPYC), summing to 4 s.", "HSE06+SOC single point with band energies, 2 runs (10 atoms, 12 k-points, light settings): 93 s (bands at 12 k-points) and 1.8 min (bands at 18 k-points) on 16 vCPUs (AMD EPYC).", "r²SCAN+SOC single point with band energies, 3 runs (10 atoms, 48 k-points): from 49 s to 1.7 min (both of those: bands at 117 k-points) on 16 vCPUs (Intel Xeon), summing to 3.4 min.", "BoltzTraP2, band interpolation and Boltzmann transport, 4 runs (10 atoms, 6 bands): from 14 s to 52 s (both of those: 689 irreducible k-points) on 4 vCPUs (AMD EPYC), summing to 2.3 min.", "BoltzTraP2, band interpolation and search for valleys (10 atoms, 6 bands, 345 irreducible k-points): 16 s on 4 vCPUs (AMD EPYC).", "Together these used 3.1 vCPU-hours."]}}